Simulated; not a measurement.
{"title": "Ga(C₂H₅)₃(g) → Ga(C₂H₅)₂* + C₂H₅*, at an adatom and the nearest rest atom (bare Ge and bare Ge) on Ge(111)-2×2 with adatoms", "sort": "dissociative adsorption", "process": "epitaxy on Ge from the vapour, or its doping, pretreatment or contamination", "equation": "Ga(C₂H₅)₃(g) → Ga(C₂H₅)₂* + C₂H₅*", "surface": "Ge(111)-2×2 with adatoms: one adatom over a second-layer atom (the T4 site) and one rest atom in each 2×2 unit, as a model of the clean face's larger reconstruction. It is clean. The site is an adatom and the nearest rest atom (Ge and Ge), which are bare. In the equation, * marks a group on the surface.", "molecules": ["triethylgallium"], "series": [{"series": "dissociative adsorption, as the reaction changes (crystal: Ge; face: (111)-2×2 with adatoms; cover of the other sites: none; at an adatom and the nearest rest atom (bare Ge and bare Ge))", "what_changes": "the reaction", "here": "Ga(C₂H₅)₃(g) → Ga(C₂H₅)₂* + C₂H₅*"}, {"series": "dissociative adsorption, as the crystal changes (reaction: Ga(C₂H₅)₃(g) → Ga(C₂H₅)₂* + C₂H₅*; face: (111)-2×2 with adatoms; cover of the other sites: none; site: an adatom and the nearest rest atom)", "what_changes": "the crystal", "here": "Ge, at an adatom and the nearest rest atom (bare Ge and bare Ge)"}], "method": {"slab": "The slab has 8 atomic layers, and was built at the bulk's r²SCAN+rVV10 lattice constants. Its lowest two layers are held, as is the underside's ending of H. The top's reconstruction and cover were chosen, and weren't tested against others. For this record DFT relaxed all but the 36 held atoms of the slab's 111 (Ge₉₉H₁₂), in a periodic cell of 13.86 by 13.86 Å at 60° (1.66 nm²) that is 32.5 Å high.", "dft": "Plane-wave PAW DFT in our DFT code, with a cutoff of 510 eV (around which the plane waves fade out), a 2×2 mesh of k-points shifted from Γ by 0.5 and 0.5 of a step, Gaussian smearing of 0.02 eV and a dipole correction. Each gas is one molecule in a box, at the same cutoff. Structures were converged on r²SCAN+rVV10's own forces, to 0.03 eV/Å unless a doubt says otherwise, by our optimiser, in which a learned potential only chooses the next point. Each energy is then a single point with a search for lower electronic states, magnetic ones included. The values in HSE06-D3(BJ), rev-vdW-DF2 and RPBE are such single points on r²SCAN+rVV10's structures, and not those methods' own minima or saddles. RPBE has no dispersion term, so can put a state that dispersion binds, as it does a large adsorbed molecule, far too high.", "search": "Paths were searched with the potential PET-MAD (PET-MAD-S 1.6, learned from r²SCAN without spin), with D3(BJ) added. From 4 choices of reacting atoms it relaxed 134 poses with the bonds half made, tried to climb from 17 of them to saddles, and drove the bonds from 10 other starts, and found 6 paths, repeats included. The choices were of these sorts: Ga(C₂H₅)₂ goes to the Ge adatom and C₂H₅ to the Ge rest atom; Ga(C₂H₅)₂ goes to the Ge rest atom and C₂H₅ to the Ge adatom. 2 of the lowest paths were then tried in DFT. The record gives one that runs downhill from the gas if there is one, and otherwise the lowest, preferring those without side reactions. Each saddle has a negative curvature in DFT, and was followed down on both sides. A lower path, or another reaction altogether, may exist. Any barrier between the gas and the path's start wasn't searched for in DFT.", "zero_point_terms": "They are harmonic, from the vibrations of 16 atoms at and around the reacting bonds, with all the others held. Each is for r²SCAN+rVV10's own states, and needn't suit a method whose value is between others. None is given for a value whose free molecule isn't wholly among those atoms.", "warnings": "The optimiser's points go through the program's interface for dynamics, which can warn of a trajectory's energy whenever the search jumps to an unrelated structure. A real change of electronic state at a given structure shows against its single point, and is then listed as a doubt."}, "known_errors": ["This sort of step missed our check against measurements. Against 3 measured activation energies of hydrides' and HCl's sticking on Si(001) and Ge(001), with zero-point terms added and the lowest of our mechanisms for each, r²SCAN+rVV10 was off by 0.33 eV on average (98% of their mean size), and too low in each. On the same structures the error was 0.26 eV (77%) in HSE06-D3(BJ), 0.21 eV (62%) in rev-vdW-DF2, 0.19 eV (57%) in RPBE. An apparent activation energy of sticking is only a rough measure of the saddle's energy from the gas.", "In 94 random steps of this kind, a second search with two to four times the tries found a path more than 0.1 eV lower, or one with no barrier, in 6, where barriers averaged 1.0 eV. Six slower ones hadn't ended, and neither search can find a mechanism that wasn't among its routes.", "On our structures, mostly of non-metals, VASP's single points repeated 133 of r²SCAN+rVV10's barriers to 0.008 eV on average (1% of their mean size), and 159 reaction energies to 0.012 eV (1%). A finer k-mesh moved such values by under 0.01 eV on average (under 1%), and by 0.17 eV at most.", "Energies are electronic ones, extrapolated to no smearing, with no zero-point, thermal or entropy terms and no spin–orbit coupling. They hold for this slab and coverage, and the slab's size wasn't varied for this case."], "doubts": ["Some of these results are doubtful; see the notes after them."], "reacting_bonds": {"site_and_mechanism": "Ga(C₂H₅)₂ goes to the Ge rest atom and C₂H₅ to the Ge adatom", "bonds_to_form": ["Ga112–Ge3", "C113–Ge110"], "bonds_to_break": ["Ga112–C113"]}, "outcome": "One saddle was found on the path.", "values": [{"quantity": "barrier", "definition": "The energy of the saddle less that of the adsorbed complex. The path itself starts 0.07 eV above the latter, and no barrier between those two was calculated.", "eV": {"r²SCAN+rVV10": 0.39, "HSE06-D3(BJ)": 0.42, "rev-vdW-DF2": 0.45, "RPBE": 0.36}, "agreement": "The slab's 3 methods with dispersion span 0.06 eV, or 15% of r²SCAN+rVV10's value.", "zero_point_term_to_add_eV": {"r²SCAN+rVV10": -0.02}}, {"quantity": "saddle's energy from the gas", "definition": "The energy of the saddle less that of the reactants apart. It's negative where the saddle lies below the gas's level.", "eV": {"r²SCAN+rVV10": -0.79, "HSE06-D3(BJ)": -0.9, "rev-vdW-DF2": -0.58, "RPBE": 0.57}, "agreement": "The slab's 3 methods with dispersion agree on the sign, and span 0.32 eV, or 41% of r²SCAN+rVV10's value. RPBE, without dispersion, has the opposite sign to r²SCAN+rVV10."}, {"quantity": "reverse barrier", "definition": "The energy of the saddle less that of the path's end.", "eV": {"r²SCAN+rVV10": 0.96, "HSE06-D3(BJ)": 1.11, "rev-vdW-DF2": 0.8, "RPBE": 1.07}, "agreement": "The slab's 3 methods with dispersion span 0.31 eV, or 32% of r²SCAN+rVV10's value.", "zero_point_term_to_add_eV": {"r²SCAN+rVV10": -0.06}}, {"quantity": "largest rise", "definition": "Each method's own largest rise from one state to a later one, between the reactants and the products, among the states that it calculated. In r²SCAN+rVV10 it's from the adsorbed complex to the saddle.", "eV": {"r²SCAN+rVV10": 0.39, "HSE06-D3(BJ)": 0.42, "rev-vdW-DF2": 0.45, "RPBE": 0.57}, "agreement": "The slab's 3 methods with dispersion span 0.06 eV, or 15% of r²SCAN+rVV10's value.", "zero_point_term_to_add_eV": {"r²SCAN+rVV10": -0.02}}, {"quantity": "adsorption energy", "definition": "The energy of the adsorbed complex less that of the reactants apart. It's negative where the gas binds, before it reacts. Only places near the reacting sites were searched.", "eV": {"r²SCAN+rVV10": -1.17, "HSE06-D3(BJ)": -1.32, "rev-vdW-DF2": -1.02, "RPBE": 0.21}, "agreement": "The slab's 3 methods with dispersion agree on the sign, and span 0.30 eV, or 26% of r²SCAN+rVV10's value. RPBE, without dispersion, has the opposite sign to r²SCAN+rVV10."}, {"quantity": "reaction energy", "definition": "The energy of the path's end less that of the reactants apart. It's negative where the step releases energy. The product is the minimum in which this path ends, and may not be the lowest.", "eV": {"r²SCAN+rVV10": -1.74, "HSE06-D3(BJ)": -2.01, "rev-vdW-DF2": -1.38, "RPBE": -0.5}, "agreement": "The slab's 3 methods with dispersion agree on the sign, and span 0.63 eV, or 36% of r²SCAN+rVV10's value. RPBE, without dispersion, has the same sign as r²SCAN+rVV10."}, {"quantity": "reaction energy to the lowest product found", "definition": "The same equation's energy, to the lowest product of a separate search over sites and conformers, which a learned potential proposed and DFT relaxed. No path to that product was calculated. This case's series take this value. Its route or site, before it relaxed: Ga(C₂H₅)₂ goes to the Ge adatom and C₂H₅ to the Ge rest atom. In it Ge3 is bonded to C113, Ge14, Ge15 and Ge17; Ge4 is bonded to Ge13, Ge18, Ge16 and Ga112; Ge110 is bonded to Ga112, Ge6, Ge2 and Ge16; Ga112 is bonded to C127, C120, Ge110 and Ge4; C113 is bonded to H118, H119, C114 and Ge3.", "eV": {"r²SCAN+rVV10": -2.18, "HSE06-D3(BJ)": -2.42, "rev-vdW-DF2": -1.72, "RPBE": -0.53}, "agreement": "The slab's 3 methods with dispersion agree on the sign, and span 0.70 eV, or 32% of r²SCAN+rVV10's value. RPBE, without dispersion, has the same sign as r²SCAN+rVV10."}], "rate_constants": {"about": "log₁₀ of rates in s⁻¹ over one saddle at one site, by harmonic transition-state theory. Each takes its method's energies, and r²SCAN+rVV10's quantum vibrations of the atoms that the zero-point terms cover, with those under 50 cm⁻¹ raised to that. The spread is that of the methods with dispersion. It isn't the whole error, since tunnelling, other paths, anharmonic motion and the other atoms' entropy are left out. None is given where a barrier is too low for the theory, or from a molecule that the method binds by under 3kT. They haven't been checked against measurements, and aren't rates of growth or etching.", "tables": [{"of": "From the adsorbed complex over the saddle. The molecule can desorb instead, so this doesn't rank gases by how readily they react.", "rates": [{"celsius": 300, "log10_per_second": {"r²SCAN+rVV10": 9.1, "HSE06-D3(BJ)": 8.8, "rev-vdW-DF2": 8.6, "RPBE": null}, "spread_in_decades": 0.5}, {"celsius": 400, "log10_per_second": {"r²SCAN+rVV10": 9.7, "HSE06-D3(BJ)": 9.4, "rev-vdW-DF2": 9.2, "RPBE": null}, "spread_in_decades": 0.5}, {"celsius": 500, "log10_per_second": {"r²SCAN+rVV10": 10.0, "HSE06-D3(BJ)": 9.8, "rev-vdW-DF2": 9.7, "RPBE": null}, "spread_in_decades": 0.3}]}, {"of": "Backwards from the path's end over the saddle.", "rates": [{"celsius": 300, "log10_per_second": {"r²SCAN+rVV10": 5.3, "HSE06-D3(BJ)": 4.0, "rev-vdW-DF2": 6.6, "RPBE": 4.3}, "spread_in_decades": 2.6}, {"celsius": 400, "log10_per_second": {"r²SCAN+rVV10": 6.5, "HSE06-D3(BJ)": 5.4, "rev-vdW-DF2": 7.7, "RPBE": 5.7}, "spread_in_decades": 2.3}, {"celsius": 500, "log10_per_second": {"r²SCAN+rVV10": 7.4, "HSE06-D3(BJ)": 6.5, "rev-vdW-DF2": 8.4, "RPBE": 6.7}, "spread_in_decades": 1.9}]}]}, "notes": ["HSE06-D3(BJ)'s values are less sure, since the program warned of the saddle (dispersion reference change)."], "states": {"about": "All of these are r²SCAN+rVV10's, unless a key names another method. An atom's number is its place in the cell, and a bonded neighbour is any atom within about 1.3 times the sum of the covalent radii, which at a saddle can be a mere contact. Energies count from the surface before the step, with any arriving gas far away. An imaginary wavenumber is from DFT's curvature along a direction that the optimiser's model gave, so its size is a lower limit. Stiff vibrations are the harmonic ones above 1300 cm⁻¹, of the atoms around the reacting bonds alone. Bader's charges are left out where their basins were doubtful, and on a slab with covalent bonds between like atoms, where their signs can mislead. Löwdin's are on another scale, and are too positive by the electrons that their orbitals miss, as their mean shows. A slab's gap and edges are those of the whole thin slab at its k-points, surface states and underside included, so they aren't the material's own. Those points omit Γ, so they can overstate even the slab's gap, and serve only to compare states. Where a molecule has no bound empty level, its LUMO is a state of its box. The dipole is the whole cell's, and is positive where its positive end is on top.", "in_order": [{"state": "the surface before the step", "is": "a minimum", "bonded_neighbours_Å": {"Ge3": "Ge14 2.48, Ge17 2.48, Ge15 2.48", "Ge110": "Ge16 2.59, Ge2 2.62, Ge4 2.63, Ge6 2.63"}, "loewdin_charges_e": {"Ge3": -0.09, "Ge110": 0.11, "mean of all atoms": 0.03}, "gap_eV": {"r²SCAN+rVV10": 0.6, "HSE06-D3(BJ)": 0.87}, "band_edges_from_the_vacuum_eV": {"r²SCAN+rVV10": {"highest_filled": -4.81, "lowest_empty": -4.21}, "HSE06-D3(BJ)": {"highest_filled": -4.88, "lowest_empty": -4.0}}, "dipole_e_Å": -0.27}, {"state": "the arriving gas", "is": "a molecule of GaC₆H₁₅", "lengths_Å": {"Ga112–C113": 1.97}, "stiff_vibrations_per_cm": [1448, 3007, 3053], "bonded_neighbours_Å": {"Ga112": "C120 1.97, C113 1.97, C127 1.97", "C113": "H118 1.09, H119 1.10, C114 1.53, Ga112 1.97"}, "loewdin_charges_e": {"Ga112": 0.89, "C113": -0.57, "mean of all atoms": 0.03}, "homo_lumo_gap_eV": {"r²SCAN+rVV10": 4.66, "HSE06-D3(BJ)": 5.38}}, {"state": "the adsorbed complex", "is": "a minimum off the path, the lowest that was found with the gas whole, which may lie at another site", "energy_eV": -1.17, "lengths_Å": {"Ga112–C113": 2.0, "Ga112–Ge3": 2.66, "H133–Ge110": 2.66}, "stiff_vibrations_per_cm": [1429, 2962, 3012], "bonded_neighbours_Å": {"Ge3": "Ge14 2.46, Ge17 2.46, Ge15 2.46, Ga112 2.66", "Ge110": "Ge16 2.61, Ge6 2.62, Ge2 2.62, Ge4 2.64", "Ga112": "C120 2.00, C113 2.00, C127 2.00, Ge3 2.66", "C113": "H118 1.10, H119 1.10, C114 1.52, Ga112 2.00", "H133": "C127 1.10"}, "loewdin_charges_e": {"Ge3": -0.02, "Ge110": 0.13, "Ga112": 0.61, "C113": -0.53, "H133": 0.15, "mean of all atoms": 0.03}, "gap_eV": {"r²SCAN+rVV10": 0.61, "HSE06-D3(BJ)": 0.88}, "dipole_e_Å": -0.44}, {"state": "the path's start", "is": "a minimum", "energy_eV": -1.11, "lengths_Å": {"Ga112–Ge3": 2.63, "C113–Ge110": 3.52, "Ga112–C113": 2.0}}, {"state": "the saddle", "is": "a saddle", "energy_eV": -0.79, "lengths_Å": {"Ga112–Ge3": 2.57, "C113–Ge110": 2.49, "Ga112–C113": 2.19}, "angles_deg": {"C113–Ga112–Ge3": 101, "Ga112–C113–Ge110": 134}, "imaginary_wavenumber_per_cm": 307, "stiff_vibrations_per_cm": [1404, 3088, 3203], "bonded_neighbours_Å": {"Ge3": "Ge14 2.45, Ge17 2.45, Ge15 2.46, Ga112 2.57", "Ge110": "C113 2.49, Ge6 2.58, Ge2 2.60, Ge16 2.80, Ge4 2.90", "Ga112": "C127 1.98, C120 1.99, C113 2.19, Ge3 2.57", "C113": "H119 1.08, H118 1.09, C114 1.51, Ga112 2.19, Ge110 2.49"}, "loewdin_charges_e": {"Ge3": -0.05, "Ge110": 0.18, "Ga112": 0.58, "C113": -0.49, "mean of all atoms": 0.03}, "gap_eV": {"r²SCAN+rVV10": 0.55, "HSE06-D3(BJ)": 0.83}, "dipole_e_Å": -0.07}, {"state": "the path's end", "is": "a minimum", "energy_eV": -1.74, "lengths_Å": {"Ga112–Ge3": 2.44, "C113–Ge110": 1.99, "Ga112–C113": 4.3}, "stiff_vibrations_per_cm": [1444, 3029, 3080], "bonded_neighbours_Å": {"Ge3": "Ge17 2.43, Ge14 2.44, Ge15 2.44, Ga112 2.44", "Ge110": "C113 1.99, Ge6 2.60, Ge2 2.60, Ge4 2.60, Ge16 2.89", "Ga112": "C120 1.97, C127 1.97, Ge3 2.44", "C113": "H119 1.09, H118 1.09, C114 1.52, Ge110 1.99"}, "loewdin_charges_e": {"Ge3": -0.08, "Ge110": 0.3, "Ga112": 0.65, "C113": -0.46, "mean of all atoms": 0.03}, "gap_eV": {"r²SCAN+rVV10": 0.52, "HSE06-D3(BJ)": 0.78}, "dipole_e_Å": 0.24}]}, "structures": {"about": "Positions in Å of the reacting groups and the atoms that hold them, with the vacuum along +z. The slab is periodic in its plane, so two bonded atoms may be printed a cell apart. The minima and saddles are r²SCAN+rVV10's.", "the path's start": "Ge2 9.30 0.11 18.04; Ge3 5.78 1.99 18.61; Ge4 12.60 2.01 18.03; Ge6 9.30 3.92 18.04; Ge14 6.86 0.10 17.49; Ge15 3.58 2.01 17.50; Ge16 10.39 2.01 16.86; Ge17 6.86 3.90 17.50; Ge110 10.38 2.02 19.47; Ga112 5.83 1.99 21.24; C113 7.68 2.62 21.66; C114 7.86 2.76 23.17; H115 7.65 1.81 23.68; H116 8.87 3.06 23.45; H117 7.18 3.50 23.58; H118 8.38 1.88 21.26; H119 7.91 3.57 21.16; C120 5.55 0.05 21.65; C121 6.79 -0.81 21.45; H122 6.61 -1.88 21.62; H123 7.19 -0.71 20.43; H124 7.60 -0.51 22.12; H125 5.20 -0.02 22.69; H126 4.71 -0.31 21.03; C127 4.29 3.19 21.66; C128 2.94 2.52 21.48; H129 2.09 3.20 21.67; H130 2.81 2.14 20.46; H131 2.82 1.66 22.14; H132 4.41 3.53 22.70; H133 4.38 4.09 21.04", "the saddle": "Ge2 9.30 0.14 18.06; Ge3 5.80 1.99 18.53; Ge4 12.55 2.01 18.05; Ge6 9.30 3.88 18.05; Ge14 6.89 0.08 17.45; Ge15 3.56 2.01 17.52; Ge16 10.39 2.01 16.86; Ge17 6.88 3.92 17.47; Ge110 10.14 2.03 19.65; Ga112 6.06 1.92 21.08; C113 8.24 2.06 21.26; C114 8.63 2.04 22.73; H115 7.83 1.63 23.36; H116 9.52 1.44 22.92; H117 8.83 3.05 23.09; H118 8.27 1.13 20.70; H119 8.23 3.01 20.73; C120 5.66 0.08 21.73; C121 6.77 -0.94 21.52; H122 6.47 -1.95 21.80; H123 7.10 -0.98 20.48; H124 7.65 -0.69 22.12; H125 5.39 0.14 22.79; H126 4.74 -0.24 21.21; C127 5.20 3.51 21.87; C128 3.70 3.28 22.05; H129 3.18 4.15 22.47; H130 3.21 3.05 21.10; H131 3.50 2.43 22.72; H132 5.67 3.72 22.84; H133 5.39 4.39 21.24", "the path's end": "Ge2 9.37 0.20 18.12; Ge3 5.79 2.00 18.31; Ge4 12.45 2.00 18.12; Ge6 9.36 3.82 18.11; Ge14 6.95 0.04 17.45; Ge15 3.49 2.00 17.49; Ge16 10.38 2.01 16.79; Ge17 6.94 3.96 17.45; Ge110 10.37 2.01 19.68; Ga112 6.30 2.04 20.70; C113 10.49 1.86 21.66; C114 11.32 0.65 22.04; H115 11.36 0.53 23.13; H116 10.90 -0.27 21.62; H117 12.34 0.74 21.68; H118 9.47 1.80 22.05; H119 10.93 2.80 22.02; C120 6.08 0.40 21.77; C121 7.19 -0.64 21.55; H122 7.02 -1.53 22.16; H123 7.23 -0.96 20.50; H124 8.17 -0.24 21.80; H125 6.03 0.69 22.83; H126 5.11 -0.03 21.52; C127 6.88 3.77 21.47; C128 5.74 4.33 22.34; H129 6.01 5.31 22.76; H130 4.82 4.47 21.76; H131 5.51 3.67 23.17; H132 7.78 3.61 22.07; H133 7.14 4.47 20.67"}, "notes_on_the_results": {"doubts": ["In the lowest product the surface's own Ge4–Ge110 parted too. The equation doesn't show that, and its energy includes it."]}, "run_times": ["relaxations with the learned potential PET-MAD and D3(BJ) (111 atoms): 57 s on 8 vCPUs (AMD EPYC).", "search for the step's paths with the learned potential PET-MAD and D3(BJ) (133 atoms): 3,065 s on 16 vCPUs (AMD EPYC).", "r²SCAN+rVV10 relaxation in our DFT code, with the learned potential PET-MAD choosing the steps, 7 runs (111 to 133 atoms): 125 to 722 s each on 16 vCPUs (AMD EPYC, Intel Xeon).", "r²SCAN+rVV10 single point in our DFT code, with a search for lower electronic states, 10 runs (111 to 133 atoms): 635 to 2,029 s each on 16 vCPUs (AMD EPYC, AMD EPYC 9755, Intel Xeon).", "r²SCAN+rVV10 relaxation of a molecule in our DFT code, with the learned potential PET-MAD choosing the steps (22 atoms): 70 s on 8 vCPUs (AMD EPYC).", "r²SCAN+rVV10 single point of a molecule in our DFT code, with a search for lower electronic states (22 atoms): 33 s on 8 vCPUs (AMD EPYC).", "r²SCAN+rVV10 search for saddles and their ends in our DFT code, with the learned potential PET-MAD choosing the steps (133 atoms): 4,497 s on 16 vCPUs (AMD EPYC).", "search for the lowest product with the learned potential PET-MAD and D3(BJ) (133 atoms): 454 s on 16 vCPUs (AMD EPYC).", "rev-vdW-DF2 single point in our DFT code, with a search for lower electronic states, 2 runs (111 to 133 atoms): 736 to 1,034 s each on 16 vCPUs (AMD EPYC 9755, Intel Xeon).", "RPBE single point in our DFT code, with a search for lower electronic states, 2 runs (111 to 133 atoms): 908 to 1,176 s each on 16 vCPUs (AMD EPYC 9755, Intel Xeon).", "HSE06-D3(BJ) single point in our DFT code, with a search for lower electronic states (133 atoms): 47 s on one H100.", "rev-vdW-DF2 single point of a molecule in our DFT code, with a search for lower electronic states (22 atoms): 21 s on 8 vCPUs (AMD EPYC).", "RPBE single point of a molecule in our DFT code, with a search for lower electronic states (22 atoms): 14 s on 8 vCPUs (AMD EPYC).", "HSE06-D3(BJ) single point of a molecule in our DFT code, with a search for lower electronic states (22 atoms): 16 s on one H200.", "HSE06-D3(BJ) single point in our DFT code, with a search for lower electronic states (111 atoms): 895 s on 32 vCPUs (Intel Xeon).", "rev-vdW-DF2 single points on 3 structures in our DFT code, with a search for lower electronic states (133 atoms): 2,058 s on 16 vCPUs (Intel Xeon).", "RPBE single points on 3 structures in our DFT code, with a search for lower electronic states (133 atoms): 2,162 s on 16 vCPUs (Intel Xeon).", "HSE06-D3(BJ) single points on 3 structures in our DFT code, with a search for lower electronic states (133 atoms): 130 s on one H100.", "r²SCAN+rVV10 force constants by finite differences in our DFT code, 4 runs (111 to 133 atoms): 3,185 to 5,196 s each on 16 vCPUs (AMD EPYC, AMD EPYC 9755, Intel Xeon).", "r²SCAN+rVV10 force constants by finite differences in our DFT code (22 atoms): 236 s on 8 vCPUs (AMD EPYC)."]}